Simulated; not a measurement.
{"formula": "Na2SO4", "space_group": "Fddd", "property": "the electronic and static permittivities, Born charges and optical vibrations at Γ", "method": {"name": "the dielectric response, starting from the crystal as relaxed in B3LYP", "program": "our DFT code", "run_in": "B3LYP", "as_run": ["Our DFT code calculated the response to a field and the vibrations at Γ by perturbation theory in B3LYP, for the relaxed crystal. The force constants come from a coarser k-mesh than usual, and are corrected by the change that r²SCAN shows between the two."], "by_quantity": ["birefringence: B3LYP, of the electrons alone, at long wavelengths; in size", "refractive index: B3LYP, of the electrons alone, at long wavelengths"], "in_general": "Perturbation theory gives the electronic permittivity and, except in most magnets, the Born charges. Where it can't take the ground state's functional, another stands in. Harmonic vibrations give the ions' part. Against measurements, r²SCAN's electronic permittivity was typically 5% off (HSE06's 2%), at worst 31% high or 66% low, and the top frequency 3%. Across 120 crystals, r²SCAN's static permittivity was typically 4% off below 20, and 21% above. Our DFT code gives the electrons' response and force constants. A repeat uses VASP. Our own scripts take slopes where runs give only forces or Berry phases, impose symmetry and sum rules, find the modes, and apply Gonze and Lee's formulas."}, "notes": ["Our DFT code calculated the response to a field and the vibrations at Γ by perturbation theory in B3LYP, for the relaxed crystal. The force constants come from a coarser k-mesh than usual, and are corrected by the change that r²SCAN shows between the two."], "values": {"electronic_permittivity": 2.13, "static_permittivity": 5.9, "refractive_index": 1.459, "birefringence": 0.014, "lowest_optical_vibration_at_Γ_in_cm⁻¹": 82, "highest_vibration_at_Γ_without_the_longitudinal_shift_in_cm⁻¹": 1138, "highest_vibration_at_Γ_with_the_longitudinal_shift_in_cm⁻¹": 1191}, "structure": {"origin_choice": 2, "cell": {"a": 5.9, "b": 9.933, "c": 12.359}, "sites": [["Na", "16f", 0.125, 0.4397, 0.125], ["S", "8a", 0.125, 0.125, 0.125], ["O", "32h", 0.0204, 0.2868, 0.4427]], "relaxed_in": "B3LYP", "starting_structure": "a measured one from the Crystallography Open Database"}, "notes_on_the_results": {"notes": ["Electronic permittivity ε∞, with the ions held: 2.11 along a, 2.15 along b and 2.12 along c, with a mean of 2.13. Well below the gap and above the vibrations, the mean gives a refractive index of 1.459, and the birefringence is 0.014.", "Born charges in e, as means over directions: Na +1.11, S +3.22, O −1.36 (principal values −2.08, −1.05 and −0.96).", "Static permittivity, with the ions free and the cell held: 6.13 along a, 7.21 along b and 4.24 along c, with a mean of 5.86. Of the 3.73 that the ions add to the mean, 1.11 comes from the vibration at 143 cm⁻¹ (kinetic energy 47% O and 47% Na), 1.07 from that at 160 cm⁻¹ (60% Na and 31% O) and 0.43 from that at 170 cm⁻¹ (77% O and 20% Na). The polar vibrations' mean frequency, weighted by what each adds and taken over inverse squares, is 172 cm⁻¹.", "Optical vibrations at Γ, without the longitudinal shift, run from 82 to 1138 cm⁻¹, and number 39. The lowest one's kinetic energy is 62% O and 38% Na, and the highest one's 54% O and 45% S. With the field that a long polar wave brings, the highest frequency in any direction is 1191 cm⁻¹."]}, "run_times": {"this_calculation": ["Our DFT code, B3LYP DFPT Γ-point phonons with their ground state (14 atoms, 3×3×3 k-mesh): 9.7 min on 16 vCPUs (Intel Xeon).", "Our DFT code, r²SCAN DFPT Γ-point phonons with their ground state, 2 runs (14 atoms): 68 s (3×3×3 k-mesh) and 1.7 min (63 k-points) on 16 vCPUs (Intel Xeon).", "Our DFT code, B3LYP single point (14 atoms, 16 k-points): 8 s on 16 vCPUs (AMD EPYC).", "Our DFT code, B3LYP DFPT permittivity and Born charges with their ground state (14 atoms, 16 k-points): 88 s on 16 vCPUs (AMD EPYC).", "Together these used 3.8 vCPU-hours."]}}